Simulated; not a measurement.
{"formula": "NbVIr2Ge2", "space_group": "Pm", "property": "refractive index and optical absorption", "method": {"name": "r²SCAN by independent particles, moved to HSE06's gap, without excitons, local fields, phonons or spin–orbit coupling", "program": "dft", "known_error": "In our tests on 54 crystals with direct gaps over 1.2 eV, it missed the refractive index measured below the gap by 3% on average, while Abbe numbers were about a quarter too high, and absorption near the edge was often only half the measured."}, "notes": ["If p, d or f levels of Ir form a band edge, spin–orbit coupling mixes them, which can brighten a weak or forbidden transition, though not one that parity forbids.", "The onsets share the error of HSE06's gap. In our tests on nine compounds of Pd, Pt or Ir without moments, none an oxide, fluoride or chloride, HSE06 missed the measured gap by 0.3 eV on average, either way.", "Coordinates of k are in the reciprocal axes of the conventional cell.", "The remaining notes are on the crystal's structure and ground state.", "In an intermetallic compound, boride, carbide or silicide of a transition metal, the gap in r²SCAN can be too wide as well as too narrow."], "values": {"refractive_index_at_long_wavelengths": 4.31, "electronic_permittivity": 18.6, "refractive_index_at_589_nm": 6.37, "refractive_index_at_589_nm_by_polarisation": {"at 31° from c": 6.26, "at 12° from a": 6.36, "along b": 6.48}, "birefringence_at_long_wavelengths": 0.02, "birefringence_at_589_nm": 0.222, "abbe_number": null, "onset_of_direct_absorption_at_1_per_μm_eV": 1.86, "onset_above_band_gap_eV": 0.71, "onset_of_direct_absorption_at_10_per_μm_eV": 2.11, "direct_absorption_at_589_nm_per_μm": 9.8, "efficiency_of_an_ideal_solar_cell_0.5_μm_thick_by_direct_absorption_percent": 15.8}, "structure": {"cell": {"a": 8.336, "b": 4.171, "c": 12.502, "beta": 109.47}, "sites": [["Nb", "1a", 0, 0, 0], ["Nb", "1a", 0.2512, 0, 0.4968], ["Nb", "1a", 0.5024, 0, 0.9991], ["Nb", "1b", 0.1236, 0.5, 0.7464], ["V", "1a", 0.7473, 0, 0.4949], ["V", "1b", 0.3773, 0.5, 0.2491], ["V", "1b", 0.6254, 0.5, 0.7448], ["V", "1b", 0.8752, 0.5, 0.2501], ["Ir", "1a", 0.1871, 0, 0.8737], ["Ir", "1a", 0.4414, 0, 0.37], ["Ir", "1a", 0.6869, 0, 0.8681], ["Ir", "1a", 0.9324, 0, 0.3719], ["Ir", "1b", 0.0647, 0.5, 0.1296], ["Ir", "1b", 0.3194, 0.5, 0.6236], ["Ir", "1b", 0.567, 0.5, 0.1282], ["Ir", "1b", 0.8055, 0.5, 0.6177], ["Ge", "1a", 0.1261, 0, 0.2509], ["Ge", "1a", 0.3778, 0, 0.7477], ["Ge", "1a", 0.6268, 0, 0.2489], ["Ge", "1a", 0.8699, 0, 0.7425], ["Ge", "1b", 0.2524, 0.5, 0.003], ["Ge", "1b", 0.5008, 0.5, 0.4935], ["Ge", "1b", 0.7508, 0.5, 0.9976], ["Ge", "1b", 0.9964, 0.5, 0.4958]], "relaxed_in": "r²SCAN", "starting_structure": "a calculated one from the Open Quantum Materials Database"}, "ground_state": {"method": "r²SCAN", "program": "dft", "energy_above_hull_meV_per_atom": 13, "magnetic_order": "none"}, "notes_on_the_results": {"notes": ["Every transition is moved up by 0.65 eV, which makes the least direct gap 1.35 eV, as in HSE06. The band gap in HSE06 is 1.15 eV, and without phonons nothing is absorbed between the two.", "The transition across r²SCAN's least direct gap, at the zone-boundary point k = (0, 0.5, 0.5), is weak: its Kane energy 2|p|²/m is 0.01 eV, as a mean over polarisations. That is summed over the 2 transitions within about 0.03 eV of the lowest. The first transition at that point whose mean Kane energy is 1 eV or more lies 0.71 eV higher.", "Direct absorption that is under 1 per μm, but can still matter in a thick piece, begins at the least direct gap of 1.35 eV.", "The polarisations' onsets lie close together: their spread, from where one reaches 1 per μm to where all do, is 0.07 eV.", "Up to 8 eV, the mean ε₂, smoothed by 0.1 eV, has peaks of 32 at 2.5 eV and 21 at 5.1 eV.", "Light of 589 nm lies above the direct gap, so the index there is the real part of a complex one, which we haven't tested and which can change fast with the wavelength. The mean index doesn't rise from 656 nm to 486, where it is 5.48 and 5.23, so it has no Abbe number.", "Sunlight (AM1.5G) offers 42.4 mA/cm² above the band gap of 1.15 eV, of which a film 500 nm thick on a mirror, with no reflection at its front, absorbs 20.5 by direct transitions. With only the radiative loss of a perfect absorber with that gap, a film's efficiency would be 15.8%."]}, "run_times": {"this_property": ["HSE06 single point with band energies (24 atoms, 50 k-points, bands at 9 k-points): 1.8 min on 32 vCPUs (AMD EPYC).", "r²SCAN single point with independent-particle optics (24 atoms, 72 k-points, 339 bands, k·p interpolation between the k-points): 2.2 min on 16 vCPUs (AMD EPYC).", "r²SCAN single point with independent-particle optics (24 atoms, 72 k-points, 1 k-point for the optics, 113 empty bands): 92 s on 16 vCPUs (AMD EPYC).", "Together these used 2.0 vCPU-hours."]}}